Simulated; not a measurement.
{"formula": "Na2W2O7", "space_group": "Cmce", "property": "the electronic and static permittivities, Born charges and optical vibrations at Γ", "method": {"name": "the dielectric response, starting from the crystal as relaxed in HSE06", "program": "our DFT code", "run_in": "HSE06", "as_run": ["Our DFT code calculated the response to a field and the vibrations at Γ by perturbation theory in HSE06, for the relaxed crystal. The force constants come from a coarser k-mesh than usual, and are corrected by the change that r²SCAN shows between the two."], "by_quantity": ["birefringence: HSE06, of the electrons alone, at long wavelengths; in size", "refractive index: HSE06, of the electrons alone, at long wavelengths"], "in_general": "Perturbation theory gives the electronic permittivity and, except in most magnets, the Born charges. Where it can't take the ground state's functional, another stands in. Harmonic vibrations give the ions' part. Against measurements, r²SCAN's electronic permittivity was typically 5% off (HSE06's 2%), at worst 31% high or 66% low, and the top frequency 3%. Across 120 crystals, r²SCAN's static permittivity was typically 4% off below 20, and 21% above. Our DFT code gives the electrons' response and force constants. A repeat uses VASP. Our own scripts take slopes where runs give only forces or Berry phases, impose symmetry and sum rules, find the modes, and apply Gonze and Lee's formulas."}, "notes": ["Our DFT code calculated the response to a field and the vibrations at Γ by perturbation theory in HSE06, for the relaxed crystal. The force constants come from a coarser k-mesh than usual, and are corrected by the change that r²SCAN shows between the two."], "values": {"electronic_permittivity": 2.91, "static_permittivity": 8.7, "refractive_index": 1.707, "birefringence": 0.165, "lowest_optical_vibration_at_Γ_in_cm⁻¹": 34, "highest_vibration_at_Γ_without_the_longitudinal_shift_in_cm⁻¹": 1010, "highest_vibration_at_Γ_with_the_longitudinal_shift_in_cm⁻¹": 1010}, "structure": {"cell": {"a": 7.212, "b": 11.989, "c": 14.902}, "sites": [["Na", "8d", 0.2494, 0, 0], ["Na", "8f", 0, 0.1692, 0.3468], ["W", "8e", 0.25, 0.4121, 0.25], ["W", "8f", 0, 0.2467, 0.5862], ["O", "8f", 0, 0.1248, 0.0318], ["O", "8f", 0, 0.1261, 0.7798], ["O", "8f", 0, 0.1413, 0.5038], ["O", "16g", 0.2038, 0.0029, 0.3375], ["O", "16g", 0.2021, 0.2327, 0.6556]], "relaxed_in": "HSE06", "starting_structure": "a measured one from the Crystallography Open Database"}, "notes_on_the_results": {"notes": ["Electronic permittivity ε∞, with the ions held: 3.21 along a, 2.65 along b and 2.88 along c, with a mean of 2.91. Well below the gap and above the vibrations, the mean gives a refractive index of 1.707, and the birefringence is 0.165.", "Born charges in e, as means over directions, with their range over an element's sites: Na +1.25 to +1.28, W +3.77 to +5.68, O −2.57 to −1.45.", "Static permittivity, with the ions free and the cell held: 11.9 along a, 6.22 along b and 7.87 along c, with a mean of 8.67. Of the 5.75 that the ions add to the mean, 1.02 comes from the vibration at 153 cm⁻¹ (kinetic energy 40% O, 36% Na and 24% W), 0.84 from that at 261 cm⁻¹ (89% O and 10% W) and 0.69 from that at 597 cm⁻¹ (97% O). The lowest vibration that adds 0.1 or more is at 77 cm⁻¹ (68% W and 24% O), and adds 0.16. The polar vibrations' mean frequency, weighted by what each adds and taken over inverse squares, is 174 cm⁻¹.", "Optical vibrations at Γ, without the longitudinal shift, run from 34 to 1010 cm⁻¹, and number 129. The lowest one's kinetic energy is 76% W and 20% O, and the highest one's 97% O. With the field that a long polar wave brings, the highest frequency in any direction is 1010 cm⁻¹."]}, "run_times": {"this_calculation": ["Our DFT code, HSE06 DFPT Γ-point phonons with their ground state (44 atoms, 12 k-points): 18 min on 32 vCPUs (AMD EPYC).", "Our DFT code, r²SCAN DFPT Γ-point phonons with their ground state, 2 runs (44 atoms): 99 s (12 k-points) and 2.8 min (16 k-points) on 16 vCPUs (AMD EPYC).", "Our DFT code, HSE06 single point (44 atoms, 9 k-points): 22 s on 16 vCPUs (AMD EPYC).", "Our DFT code, HSE06 DFPT permittivity and Born charges with their ground state (44 atoms, 9 k-points): 7.0 min on 32 vCPUs (AMD EPYC).", "Together these used 15 vCPU-hours."]}}